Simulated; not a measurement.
{"reaction": "Ga(NiPr2)3 → Ga(NiPr2)2 + NiPr2", "what": "Loss of NiPr2 from tris(diisopropylamido)gallium as a radical, in the gas", "ligands": {"NiPr2": "diisopropylamido"}, "about": "Each species is calculated as one uncharged molecule in vacuum, in its lowest form found, whatever its form in a real solid, liquid or vapour. Molecules are chosen to fill series, and some have never been made.", "series": ["Loss of NiPr2 from M(NiPr2)3 as a radical, in the gas", "Loss of X from GaX3 as a radical, in the gas", "Loss of NiPr2 from Ga(NiPr2)Z2 as a radical, in the gas"], "method": {"program": "The DFT code, in Gaussian basis sets, with all electrons and scalar relativity (X2C).", "structures": "Shapes, conformers and spins were searched with the learned potential OrbMol-v2. The lowest few of each spin were then relaxed in PBE0-D3(BJ), which also gave the harmonic vibrations. That used x2c-TZVPPall on C and H, and the energies' basis on other atoms.", "energies": "Single points on those structures, each with a search for lower electronic states, in x2c-TZVPPall (quadruple zeta from K on) with added diffuse functions, and with no counterpoise correction. Open shells are unrestricted, and so is a singlet where that lowers it. Each species has the spin that is lowest in ωB97M-V, which is the main method. ωB97M(2) is a double hybrid.", "thermal_terms": "An ideal gas at 1 bar, of rigid rotors with PBE0-D3(BJ)'s unscaled harmonic vibrations. The entropy of modes under about 100 cm⁻¹ is damped by Grimme's formula. Only one conformer counts, so entropies and free energies of floppy molecules are rough. All the methods share these terms, and the spin–orbit shift.", "charges_and_bond_orders": "Intrinsic charges and spin populations come from the DFT code's own form of intrinsic atomic orbitals, and bond orders are Wiberg–Mayer indices in similar orbitals.", "spin_orbit_coupling": "Only degenerate radicals' first-order lowering is counted, from their PBE0 orbitals, or for a free atom from the DFT code's built-in PBE atom."}, "check_against_measurements": "This reaction counts as unchecked, as the check had too few cases like it. On 36 measured main-group bond enthalpies (nearly all to H, halogens or alkyls, and none of them to Ga or In), ωB97M-V is off by a mean of 10 kJ/mol (3.1%), and passes the marks that were set beforehand.", "check_of_the_search": "Of 139 random reactions that were searched again, with 2.5 times the effort and other random starts, 0 of 263 species and 2 of 32 saddles came out over 4 kJ/mol lower. The largest fall in a barrier was 41 kJ/mol (13%). The reaction enthalpies moved by a mean of 0.1 kJ/mol (0.04%). That leaves out 1 whose repeat hadn't ended.", "products_less_reactants": {"enthalpy_at_298_K_kJ_per_mol": {"ωB97M-V": 293.6, "PBE0-D3(BJ)": 271.8, "r²SCAN-D4": 250.3, "ωB97M(2)": 295.0}, "agreement": "The 4 values agree on its sign. They span 45 kJ/mol, or 15% of ωB97M-V's.", "its_parts_kJ_per_mol": {"ωB97M-V electronic energy": 306.2, "spin–orbit shift": 0.0, "PBE0-D3(BJ) zero-point energy": -14.3, "heating to 298 K": 1.7}, "PBE0-D3(BJ)_entropy_at_298_K_J_per_mol_K": 236, "ωB97M-V_Gibbs_energy_at_1_bar_kJ_per_mol": {"298 K": 223, "500 K": 175, "700 K": 129}, "D3(BJ)_dispersion's_part_of_PBE0's_value_kJ_per_mol": 46.1}, "the_broken_bond_in_PBE0-D3(BJ)": {"ligand": "NiPr2", "distances_Å": {"Ga–N": 1.848}, "bond_order": 0.86, "relaxed_force_constant_N_per_m": 313, "ligand's_intrinsic_charge_e": -0.29, "ligand's_Bader_charge_e": -0.58, "electronic_energy_to_part_the_unrelaxed_fragments_kJ_per_mol": 307, "their_relaxation_afterwards_kJ_per_mol": {"the rest": -12, "the ligand": -13}}, "ceilings_on_the_rate": {"method": "A rough ceiling, as no path was searched: the equilibrium constant, times the rate at which the two products would rejoin if every collision of hard spheres 5 Å across did so, and at most kT/h. A barrier to rejoining, a change of spin or the need to line up makes the real rate lower, perhaps by powers of ten. It's the forward rate alone, in the high-pressure limit, so a small molecule at a reactor's pressure can be far slower, and a surface far faster. The rates aren't checked against measurements, and an error of 10 kJ/mol changes one 8-fold at 300 °C. The methods share their entropies, whose error can be tenfold too, and isn't in the spread.", "200 °C": {"log10_of_the_rate_per_s": {"ωB97M-V": -10.4, "PBE0-D3(BJ)": -8.0, "r²SCAN-D4": -5.6, "ωB97M(2)": -10.6}, "spread_across_methods_in_powers_of_ten": 4.9, "in_ωB97M-V": {"set_by": "the products' parting", "ΔH_kJ_per_mol": 292, "log10_of_the_prefactor_of_exp(−ΔH/RT)_per_s": 21.8}}, "300 °C": {"log10_of_the_rate_per_s": {"ωB97M-V": -4.8, "PBE0-D3(BJ)": -2.8, "r²SCAN-D4": -0.9, "ωB97M(2)": -4.9}, "spread_across_methods_in_powers_of_ten": 4.1, "in_ωB97M-V": {"set_by": "the products' parting", "ΔH_kJ_per_mol": 291, "log10_of_the_prefactor_of_exp(−ΔH/RT)_per_s": 21.7}}, "400 °C": {"log10_of_the_rate_per_s": {"ωB97M-V": -0.9, "PBE0-D3(BJ)": 0.8, "r²SCAN-D4": 2.5, "ωB97M(2)": -1.0}, "spread_across_methods_in_powers_of_ten": 3.5, "in_ωB97M-V": {"set_by": "the products' parting", "ΔH_kJ_per_mol": 290, "log10_of_the_prefactor_of_exp(−ΔH/RT)_per_s": 21.6}}}, "species": [{"species": "Ga(NiPr2)3", "name": "tris(diisopropylamido)gallium", "formula": "C18H42GaN3", "spin": "singlet", "starts_relaxed": {"by the learned potential": 52, "by DFT, until clearly higher": 2}, "in_PBE0-D3(BJ)": {"bonds_to_the_centre": [{"ligand": "NiPr2", "count": 2, "distances_Å": {"Ga–N": 1.837}, "bond_order": 0.93, "relaxed_force_constant_N_per_m": 321, "ligand's_intrinsic_charge_e": -0.29}, {"ligand": "NiPr2", "count": 1, "distances_Å": {"Ga–N": 1.848}, "bond_order": 0.86, "relaxed_force_constant_N_per_m": 313, "ligand's_intrinsic_charge_e": -0.29}], "angles_degrees": {"N–Ga–N": [115, 122]}, "centre's_charge_e": {"intrinsic": 0.86, "Bader": 1.68}, "dipole_moment_D": 0.12, "highest_filled_level_eV": -5.58, "orbital_gap_eV": 5.35, "zero_point_energy_kJ_per_mol": 1535.8, "entropy_at_298_K_J_per_mol_K": 779, "strongest_harmonic_infrared_bands_[cm⁻¹,km/mol]": [[1230, 358], [3042, 162], [3047, 147], [3120, 349], [3128, 176]], "atoms_Å": "Ga 0.000 0.000 0.000; C 1.781 3.376 -0.446; C 0.440 2.709 -0.746; C -0.607 3.757 -1.115; N 0.017 1.809 0.320; C -0.298 2.437 1.598; C 0.629 2.018 2.732; C -1.753 2.218 1.994; H 1.719 4.016 0.438; H 2.101 4.001 -1.282; H 2.550 2.623 -0.265; H 0.592 2.082 -1.628; H -0.767 4.472 -0.304; H -0.287 4.326 -1.990; H -1.567 3.291 -1.342; H -0.166 3.516 1.464; H 1.666 2.264 2.500; H 0.560 0.942 2.904; H 0.359 2.528 3.659; H -2.423 2.519 1.188; H -1.932 1.162 2.209; H -2.010 2.783 2.893; C 2.670 -0.506 1.189; C 1.672 -1.419 1.880; C 2.161 -2.862 1.786; N 0.342 -1.244 1.324; C -0.705 -2.097 1.859; C -2.046 -1.762 1.231; C -0.822 -1.997 3.378; H 3.654 -0.594 1.652; H 2.366 0.539 1.246; H 2.781 -0.777 0.134; H 1.676 -1.140 2.946; H 3.166 -2.949 2.204; H 1.517 -3.552 2.332; H 2.193 -3.184 0.742; H -0.496 -3.151 1.616; H -2.817 -2.448 1.586; H -2.011 -1.834 0.144; H -2.362 -0.750 1.501; H 0.096 -2.300 3.883; H -1.047 -0.969 3.674; H -1.625 -2.643 3.739; C -0.370 -2.978 -1.706; C 0.096 -1.696 -2.385; C 1.610 -1.701 -2.544; N -0.379 -0.481 -1.732; C -1.278 0.354 -2.518; C -0.660 0.870 -3.815; C -2.614 -0.331 -2.797; H -0.002 -3.855 -2.244; H -1.459 -3.031 -1.675; H 0.006 -3.027 -0.682; H -0.328 -1.702 -3.394; H 1.946 -2.559 -3.132; H 1.951 -0.787 -3.033; H 2.094 -1.765 -1.566; H -1.499 1.227 -1.897; H -1.332 1.581 -4.302; H -0.475 0.060 -4.525; H 0.289 1.372 -3.625; H -3.289 0.336 -3.338; H -3.096 -0.626 -1.864; H -2.481 -1.229 -3.407"}}, {"species": "Ga(NiPr2)2", "name": "bis(diisopropylamido)gallium", "formula": "C12H28GaN2", "spin": "doublet", "⟨S²⟩_in_ωB97M-V": 0.755, "starts_relaxed": {"by the learned potential": 48, "by DFT, until clearly higher": 2}, "in_PBE0-D3(BJ)": {"bonds_to_the_centre": [{"ligand": "NiPr2", "count": 1, "distances_Å": {"Ga–N": 1.898}, "bond_order": 0.94, "relaxed_force_constant_N_per_m": 204, "ligand's_intrinsic_charge_e": -0.21}, {"ligand": "NiPr2", "count": 1, "distances_Å": {"Ga–N": 1.848}, "bond_order": 1.04, "relaxed_force_constant_N_per_m": 287, "ligand's_intrinsic_charge_e": -0.25}], "angles_degrees": {"N–Ga–N": [113]}, "centre's_charge_e": {"intrinsic": 0.46, "Bader": 1.0}, "centre's_intrinsic_spin_population": 0.64, "dipole_moment_D": 0.88, "highest_filled_level_eV": -4.93, "orbital_gap_eV": 2.81, "zero_point_energy_kJ_per_mol": 1018.9, "entropy_at_298_K_J_per_mol_K": 625, "strongest_harmonic_infrared_bands_[cm⁻¹,km/mol]": [[1220, 117], [3040, 131], [3109, 126], [3118, 100], [3126, 192]], "atoms_Å": "Ga 0.000 0.000 0.000; C 0.694 3.491 -1.924; C 0.626 1.971 -2.065; C 1.986 1.363 -1.773; N -0.397 1.427 -1.186; C -1.749 1.504 -1.710; C -2.048 0.472 -2.795; C -2.749 1.390 -0.571; H 1.025 3.757 -0.917; H -0.280 3.951 -2.091; H 1.396 3.918 -2.644; H 0.382 1.742 -3.113; H 1.988 0.286 -1.965; H 2.758 1.816 -2.398; H 2.266 1.529 -0.728; H -1.871 2.501 -2.156; H -1.314 0.517 -3.601; H -3.036 0.633 -3.232; H -2.018 -0.534 -2.369; H -2.569 2.158 0.182; H -2.669 0.410 -0.084; H -3.774 1.482 -0.934; C -0.465 2.287 3.118; C 0.533 1.998 2.001; C 1.906 2.577 2.331; N 0.599 0.584 1.648; C 1.012 -0.345 2.689; C -0.135 -1.228 3.170; C 2.190 -1.195 2.232; H -1.458 1.924 2.847; H -0.531 3.361 3.307; H -0.172 1.807 4.055; H 0.172 2.508 1.104; H 2.334 2.119 3.226; H 2.601 2.414 1.505; H 1.836 3.652 2.515; H 1.351 0.247 3.547; H -0.491 -1.856 2.348; H 0.180 -1.885 3.985; H -0.972 -0.621 3.516; H 2.525 -1.872 3.022; H 1.902 -1.805 1.370; H 3.028 -0.564 1.933"}}, {"species": "NiPr2", "name": "diisopropylaminyl radical", "formula": "C6H14N", "smiles": "CC(C)[N]C(C)C", "spin": "doublet", "⟨S²⟩_in_ωB97M-V": 0.754}], "run_times": ["search over shapes, conformers and spins, with the learned potential OrbMol-v2, 3 runs (21 to 64 atoms): 61 to 1,129 s each on 4 vCPUs (AMD EPYC).", "PBE0-D3(BJ) relaxations and vibrations, in the DFT code (64 atoms): 1,025 s on 32 vCPUs (AMD EPYC).", "single points in four functionals, with PBE0's charges and bond orders, in the DFT code (64 atoms): 512 s on 32 vCPUs (AMD EPYC).", "PBE0-D3(BJ) relaxations and vibrations, in the DFT code (43 atoms): 1,020 s on 16 vCPUs (AMD EPYC).", "single points in four functionals, with PBE0's charges and bond orders, in the DFT code (43 atoms): 358 s on 16 vCPUs (AMD EPYC).", "PBE0-D3(BJ) relaxations and vibrations, in the DFT code (21 atoms): 71 s on 8 vCPUs (AMD EPYC).", "single points in four functionals, with PBE0's charges and bond orders, in the DFT code (21 atoms): 65 s on 8 vCPUs (AMD EPYC).", "PBE0-D3(BJ) single points of the two unrelaxed fragments, in the DFT code (43 atoms): 27 s on 16 vCPUs (AMD EPYC)."]}